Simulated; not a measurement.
{"formula": "Sr2Ag2In", "space_group": "C2/c", "property": "optical response and colour of a metal", "method": {"name": "r²SCAN", "program": "dft", "known_error": "In our tests on 21 metals, its reflectance near 633 nm missed the measured one by 4 percentage points in the median, but by 19 to 28 in copper, TiN and AuAl₂, and in an earlier test by 38 in VN."}, "notes": ["The spectrum is that of independent particles, without local fields or spin–orbit coupling. The free electrons' damping isn't calculated, but taken as 0.1 eV. The transitions between bands are smeared by 0.1 eV, and their lifetimes, which would smooth peaks and dips, are left out.", "A reflectance is a flat surface's at normal incidence, and the colour is that of its mirror reflection in daylight. They and ε are means over polarisations. The film is free-standing and has that mean ε, and the sunlight is AM1.5G. The sphere is far smaller than the wavelength, and a value for a range is a mean over photon energy.", "r²SCAN puts the filled d bands of Ag too high, so any transitions from them begin too low, in a true metal by some tenths of an eV.", "The lowest plasmon is taken as the first energy at which ε₁ rises through zero with an ε₂ under 2, or under 5 if that zero is sharp. The strongest peak of energy loss can lie far higher. Over 8 eV ε₁ often grazes zero, so the plasmon can be many eV wide, and another zero could have counted. Its energy hasn't been tested against measurement."], "caution": "The crystal's structure or ground state is in some doubt; see the notes after the results.", "structure": {"cell": {"a": 10.689, "b": 6.164, "c": 8.856, "beta": 103.8}, "sites": [["Sr", "8f", 0.1494, 0.1445, 0.1492], ["Ag", "8f", 0.134, 0.3657, 0.4956], ["In", "4e", 0, 0.659, 0.25]], "relaxed_in": "r²SCAN", "starting_structure": "a guess, made by putting other elements into another crystal's structure, and relaxing or resizing it with learned potentials"}, "values": {"unscreened_plasma_energy_of_free_electrons_eV": 2.94, "least_unscreened_plasma_energy_over_polarisations_eV": 2.62, "polarisation_of_plasmon_and_onset": "in the direction in which the crystal conducts best", "lowest_plasmon_eV": 8.7, "interband_onset_eV": null, "reflectance_percent": {"450 nm": 61, "550 nm": 67, "633 nm": 67, "650 nm": 67}, "permittivity_at_633_nm": {"ε1": -9.9, "ε2": 12}, "interband_ε2": {"0.5 eV": 76, "0.75 eV": 49, "1 eV": 39, "1.25 eV": 28, "1.5 eV": 21, "2 eV": 12, "3 eV": 3.8, "5 eV": 3.4}, "plasmonic_quality_−ε1/ε2_at_633_nm": 0.81, "colour_CIELAB": {"L*": 85, "a*": -2, "b*": 5, "C*": 5}, "sunlight_absorbed_by_an_opaque_piece_percent": 34, "daylight_through_a_10_nm_film_percent": 37, "width_of_hyperbolic_range_eV": 0.0, "absorption_of_a_small_sphere_in_water_um2_per_um3": {"400 to 700 nm": 36, "700 to 1350 nm": 5.2}, "mean_interband_ε2_from_800_to_2500_nm": 40}, "ground_state": {"method": "r²SCAN", "program": "dft", "energy_above_hull_meV_per_atom": 1, "magnetic_order": "none"}, "notes_on_the_results": {"notes": ["The free electrons' plasma energy is 2.94 eV (3.4 at 20° from c, 2.8 along b and 2.6 at 34° from a). The plasmon is given for light polarised in the direction in which the crystal conducts best. That polarisation's ε₁ first rises through zero at 3.28 eV, but with an ε₂ of 3.0 that is too damped to count as a plasmon. With such a loss a zero counts only if its width is under a fifth of its energy, and this one's width is 1.04 eV. The lowest zero that is sharp, or has little loss, is the plasmon at 8.70 eV.", "Up to 8 eV, the mean ε₂ of the transitions between bands has a local peak of 4.5 at 3.7 eV. For light polarised in the direction in which the crystal conducts best, the ε₂ of the transitions between bands is already over 1 at 0.3 eV, the lowest energy that is looked at, so no onset is given. A clear window, in which it stays under 1 just above the plasmon, is looked for only where the plasmon lies under 5 eV.", "At 633 nm, by axis, ε is −14 + 9.2i at 27° from c, −8.9 + 13i at 40° from a and −6.6 + 14i along b. Depending on the polarisation, the reflectance runs from 59 to 77%, a contrast of 18 points.", "Between 0.5 and 5 eV, a small sphere of it in water absorbs with its most prominent peak at 3.33 eV, where its cross-section for each volume is 80 μm² per μm³ and ε is −3.5 + 3.0i for the polarisation that absorbs most. The sphere's plasmon needs ε₁ near −3.5 and a small ε₂.", "From 3.15 eV to 3.68 eV, ε₁ is negative for one polarisation and positive for another, and that is the widest of several such stretches. But to count as hyperbolic it has to be larger in size than ε₂ in both, and no such range is 0.05 eV wide. Within that stretch it comes nearest at 3.44 eV, where ε is −2.8 + 2.9i at 5° from a and 2.0 + 4.6i nearly perpendicular to the ab plane.", "The remaining notes are on the crystal's structure and ground state.", "Learned potentials relaxed some other structures of this formula and put them higher, and DFT didn't calculate them, so one may still be lower."]}, "run_times": {"this_property": ["r²SCAN single point with independent-particle optics (10 atoms, 240 k-points, 170 bands, k·p interpolation between the k-points): 70 s on 16 vCPUs (AMD EPYC)."]}}